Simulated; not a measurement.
{"formula": "WCo3", "space_group": "Pm-3m", "property": "orbital make-up of the electronic states", "method": {"name": "r²SCAN, with Löwdin's projections of the states", "program": "our DFT code", "known_error": "In our tests on 61 crystals, our DFT code and VASP agreed within 0.05 eV on a centre and 1 point on a share nine times in ten, but another choice of orbitals often changes a share by 10 to 60% of itself, and typically moves a centre by 0.1 eV, or by 0.3 for an early metal's d and 0.7 for a metal's p."}, "notes": ["Our DFT code projects the states on free atoms' orbitals, made orthogonal by Löwdin's method, and our own script averages over energy, so counts and shares are approximate.", "A shell's centre is the mean energy of the middle 80% of its filled states, over all its element's atoms, and its marks are the means around their 10% and 90% points. Its count includes its share of the bonds, so a formally empty shell has one too.", "Energies are from the Fermi level, and states are counted down to −12 eV, or −17 for W 5d. A shell may have gaps between its marks, so its centre is a mean and needn't be a level. Weight in a distant band can pull a mark far out, and the centre too.", "Densities of states are of both spins, and are converged to about 5%, except beside narrow peaks and in dips. Those at the Fermi level are averaged over about 0.1 eV, so beside a steep edge they take in its tail.", "The rest of the states lies in shells that aren't named, such as most elements' outer s, or in no orbital, as between the atoms. Most metals' empty p shells aren't projected on, so their neighbours' counts and shares take in part of that weight.", "These states are calculated without spin–orbit coupling, which would split W 5d.", "The remaining notes are on the crystal's structure and ground state.", "r²SCAN puts the magnetic metals Cr, Fe and Co too low in energy beside many of their compounds, so one that has been made can seem unstable, most of all where that element is among its competing phases.", "r²SCAN can give a metal moments that are too large, or that the real one lacks, and can choose the wrong order."], "values": {"filled_shells": {"W 5d": {"electrons_per_atom": 5.0, "centre_eV": -4.09, "lower_mark_eV": -5.9, "upper_mark_eV": -1.8}, "Co 3d": {"electrons_per_atom": 7.9, "centre_eV": -2.4, "lower_mark_eV": -4.6, "upper_mark_eV": -0.9}}, "states_at_the_fermi_level_per_eV_per_atom": 0.32, "mean_states_per_eV_per_atom_in_ranges_from_the_fermi_level": {"−1.5 to 0 eV": 1.2, "−0.3 to 0 eV": 0.23, "0 to 0.3 eV": 0.52, "0 to 1.5 eV": 1.22}, "shares_at_the_fermi_level_percent": {"Co 3d": 76, "W 5d": 17, "the rest": 6}, "states_at_the_fermi_level_per_eV_per_atom_of_its_element": {"W 5d": 0.22, "Co 3d": 0.33}}, "structure": {"cell": {"a": 3.565}, "sites": [["W", "1a", 0, 0, 0], ["Co", "3c", 0, 0.5, 0.5]], "relaxed_in": "r²SCAN", "starting_structure": "a calculated one from the Open Quantum Materials Database"}, "ground_state": {"method": "r²SCAN", "program": "our DFT code", "energy_above_hull_meV_per_atom": 147, "magnetic_order": "ferromagnetic"}, "notes_on_the_results": {"notes": ["Within 1.5 eV of the Fermi level the density of states, per eV and atom and averaged over about 0.1 eV, is highest (2.13) at the lower end of that range. Within 1.5 eV of the Fermi level it is lowest (0.20) at −0.25 eV.", "The remaining notes are on the crystal's structure and ground state.", "Another structure of this formula, a measured one (COD 1524836) in space group P6_3/mmc, lies 59 meV per atom below the crystal."]}, "run_times": {"this_property": ["Our DFT code, r²SCAN single point with density of states (4 atoms, 10×10×10 k-mesh, 18×18×18 k-mesh for the density of states, spin-polarised): 20 s on 4 vCPUs (AMD EPYC)."]}}